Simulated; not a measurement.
{"formula": "Cs2Se", "space_group": "Fdd2", "property": "effective masses", "method": {"name": "r²SCAN+rVV10 without spin–orbit coupling or phonons, as the bare bands' conductivity masses, averaged over each edge's carriers at 300 K", "program": "The DFT code and BoltzTraP2 26.3.1", "known_error": "We have no test on bands as narrow as its holes', whose masses depend strongly on the functional, and whose real carriers often hop as small polarons, while in our tests the electrons' masses of 12 semiconductors were 8% off HSE06's."}, "notes": ["A carrier's mass is the harmonic mean over directions.", "The distance to the next band is the least at one k-point, among the states within 0.1 eV of the edge.", "Coordinates of k are in the reciprocal axes of the conventional cell.", "The remaining notes are on the crystal's structure and ground state.", "A real form can lie above another if it is made at high pressure or temperature. DFT can also misrank two forms, as r²SCAN puts rutile above anatase, and hcp Co above bcc.", "The gap in r²SCAN+rVV10 is typically 20 to 30% too narrow, by our tests."], "caution": "The crystal's structure or ground state is in some doubt; see the notes after the results.", "values": {"electron_mass_mₑ": 0.33, "electron_masses_by_direction_mₑ": {"along c": 0.32, "along b": 0.32, "along a": 0.34}, "electron_density_of_states_mass_mₑ": 0.32, "effective_density_of_conduction_states_at_300_K_per_cm3": 4.6e+18, "conduction_bottom_at": "Γ", "distance_to_the_next_conduction_band_eV": 0.89, "hole_mass_mₑ": 5.5, "hole_masses_by_direction_mₑ": {"along a": 3.0, "along c": 7.7, "along b": 13}, "hole_density_of_states_mass_mₑ": 14, "effective_density_of_valence_states_at_300_K_per_cm3": 1.3e+21, "valence_top_at": "near k = (0.7, 1, 0.14)", "distance_to_the_next_valence_band_eV": 0.0}, "structure": {"cell": {"a": 10.823, "b": 18.83, "c": 5.422}, "sites": [["Cs", "16b", 0.0689, 0.1847, 0], ["Se", "8a", 0, 0, 0.2374]], "relaxed_in": "r²SCAN+rVV10", "starting_structure": "a calculated one from the Materials Project"}, "ground_state": {"method": "r²SCAN+rVV10", "program": "dft", "energy_above_hull_meV_per_atom": 78, "magnetic_order": "none"}, "notes_on_the_results": {"notes": ["The remaining notes are on the crystal's structure and ground state.", "The crystal lies 78 meV per atom above another structure of this formula, one from the Materials Project in space group Pnma."]}, "run_times": {"this_property": ["r²SCAN+rVV10 single point with band energies, 3 runs (6 atoms, 48 k-points): from 10 s (bands at 1 k-point) to 19 s (bands at 51 k-points) on 4 vCPUs (AMD EPYC), summing to 44 s.", "r²SCAN+rVV10 single point with band energies, 4 runs (6 atoms, 48 k-points): from 12 s (bands at 275 k-points) to 14 s (bands at 320 k-points) on 16 vCPUs (AMD EPYC), summing to 52 s.", "BoltzTraP2, band interpolation and Boltzmann transport (6 atoms, 7 bands, 577 irreducible k-points): 31 s on 4 vCPUs (AMD EPYC).", "Together these used 19 vCPU-minutes."]}}